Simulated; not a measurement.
{"material": "amorphous SiO₂/largely crystalline HfO₂ with an oxide layer of 75% Gd and 25% Th", "family": "dipole layers between amorphous silica and largely crystalline hafnia", "design": {"dopant": "Gd", "codopant": "Th", "share": 25}, "added_cations_1e14_per_cm2": {"Gd": 5.44, "Th": 1.81}, "method": "Learned potentials made this structure. NEP89 quenched the two films, and PET-MAD relaxed them, and then, with every mass set to 25 u, melted the middle of the stack at 5000 K, held it at 3200 K for 4.5 ps, cooled it to 1400 K in 9 ps and then to 100 K, and relaxed it. r²SCAN in VASP at 420 eV (PAW, Γ point, dipole correction) then relaxed it for up to 12 steps, towards 0.12 eV/Å. Atoms tagged 0 stayed where the potentials put them, and those tagged 2 moved as one body. A threshold shift is the vacuum step of a blank, which is the same stack with a layer of HfO₂, less this stack's. The learned potential is poor for open 4f shells, so it melted Y in place of Gd, and only the DFT relaxation tells the two apart. There Gd is trivalent, with its 4f electrons held in the core, so their levels are left out of the gap. Our DFT code has no PAW file of Eu, Gd or Yb with 4f in the core, so VASP calculated these cells. The undoped ones are our DFT code's.", "check_against_measurements": "This method missed its check: for six elements, differences between mean shifts were 0.32 V off, where 0.25 was allowed and predicting no change gives 0.44. That supports a large change's direction, and not its size. The other quantities are unchecked. Measured with Gd alone, in other stacks: about −0.35 V from a cap of unknown dose, though +0.11 V without the gate's silicon overlayer (Caraveo-Frescas et al., Applied Physics Letters, 2012). No measured shift was compared for Th.", "limits": "There is no silicon channel, gate metal or fixed charge, and the layer was put at the interface by hand. The potentials have no explicit long-range electrostatics. PET-MAD's energies favour large dipoles more than r²SCAN's do, so it probably exaggerates differences between layers. The slab's free faces can set its gap. The melt's height is fixed by an assumed volume for each oxide, which the added thickness mostly repeats.", "note": "This is one small glass. Its step scatters from glass to glass by 0.6 to 1.2 V, depending on the layer, so only the mean of many is a prediction. A state's shares are of its weight inside VASP's PAW spheres, and another division would give other shares.", "zero_of_the_shifts": "The blank only adds HfO₂ to HfO₂, which should shift nothing, yet its vacuum step lies 0.26 ± 0.05 V from that of the stack with no layer, for an unknown cause. So the zero of these shifts is unsure by about that much, and those from the blank were mostly more negative than the measured ones.", "threshold_shift_of_all_cells_V": {"mean": -0.355, "standard_error": 0.073, "cells": 128, "mean_from_the_stack_with_no_layer": -0.09}, "r2SCAN": {"vacuum_step_hafnia_less_silica_eV": 0.398, "slab_gap_eV": 3.494, "highest_filled_state_shares": {"O": 0.95, "Si": 0.0, "Hf": 0.05, "Gd": 0.0, "Th": 0.0}, "lowest_empty_state_shares": {"O": 0.15, "Si": 0.02, "Hf": 0.58, "Gd": 0.2, "Th": 0.06}, "threshold_shift_V": -1.414, "largest_force_left_eV_per_angstrom": 0.21, "dopants": {"Gd": {"effective_coordination_number": 5.5, "oxygen_bond_angstrom": 2.281, "share_of_its_oxygens_on_Si": 0.41, "share_of_its_oxygens_on_Hf": 0.74}, "Th": {"effective_coordination_number": 5.27, "oxygen_bond_angstrom": 2.334, "share_of_its_oxygens_on_Si": 0.0, "share_of_its_oxygens_on_Hf": 1.0}}, "Si_O_Si_bridges": 43, "oxygens_on_one_Si": 10, "O_O_bonds": 0}, "structure_from_the_learned_potentials": {"cell_angstrom": [10.5, 10.5, 29.0], "elements": "O Si O O O Si Si Si Si O O Si O O O O Si O O O O O O Si O Si O O O O O Si O O O O Si O O Si O O Si O Si Si O O O Si Si Si Si O Si Si O Si O O O Si Si O O O O O O O O O O Hf O O O Hf Hf Hf O O O Hf O O O O Hf Hf Hf Hf O Hf Hf O O O O O Hf Hf O O O Hf Hf Hf O O O O O O O Hf O O O O O O O Hf O O Hf Hf Hf O O Hf O O O O Hf O O O O O O Hf O O Gd O Gd O O O O O Gd Gd Th Gd O O O O Gd O Th", "tags": "100111011111110000011000110101110111101010111000010100011101000001110001222211122121211111112122112221212221222211121112211212122111221122112212111111111111111111111", "positions_angstrom": [[4.766, 5.6, 15.302], [4.524, 10.298, 5.696], [1.972, 4.996, 6.242], [3.197, 0.228, 9.436], [2.948, 2.382, 11.281], [7.166, 3.105, 12.356], [3.104, 3.962, 6.812], [0.421, 5.305, 11.304], [5.8, 0.442, 12.544], [0.934, 8.891, 10.077], [8.405, 8.374, 10.952], [0.909, 9.411, 11.632], [4.67, 0.318, 11.415], [9.813, 4.219, 10.81], [4.598, 0.019, 7.334], [3.506, 0.895, 5.032], [0.924, 6.164, 6.707], [7.426, 4.479, 6.089], [9.435, 8.549, 8.406], [0.384, 5.424, 12.956], [7.252, 10.355, 12.078], [1.912, 10.171, 6.637], [0.801, 6.593, 8.276], [9.848, 1.529, 6.04], [1.259, 8.441, 12.869], [7.711, 7.033, 11.457], [3.828, 8.836, 5.471], [8.588, 2.655, 12.942], [4.62, 3.964, 6.145], [6.017, 2.022, 12.664], [5.004, 6.424, 9.243], [0.111, 7.692, 9.292], [3.237, 8.404, 7.99], [3.954, 10.146, 16.473], [6.106, 7.318, 11.556], [1.856, 4.756, 10.801], [3.226, 0.814, 10.941], [7.57, 10.186, 7.289], [6.658, 4.357, 13.324], [2.565, 8.672, 6.516], [9.971, 10.168, 11.896], [9.697, 3.078, 6.446], [7.803, 7.125, 14.496], [3.678, 7.454, 11.434], [4.887, 7.538, 10.41], [2.15, 1.126, 5.915], [9.974, 0.565, 7.353], [9.91, 5.659, 6.323], [6.497, 2.114, 6.676], [4.749, 4.85, 9.044], [7.138, 0.727, 6.105], [8.531, 9.977, 11.159], [8.919, 4.444, 6.794], [8.658, 4.427, 8.413], [4.135, 9.626, 8.618], [8.409, 4.423, 10.011], [5.199, 8.926, 9.603], [3.181, 4.009, 11.37], [6.092, 4.233, 8.291], [2.096, 0.052, 11.874], [2.488, 2.455, 6.811], [8.942, 10.105, 8.171], [6.124, 3.7, 6.748], [1.508, 7.546, 6.033], [8.492, 1.073, 5.26], [7.847, 5.906, 10.35], [8.597, 0.161, 9.684], [10.43, 6.698, 10.604], [3.309, 4.565, 8.277], [6.03, 0.002, 5.16], [0.724, 1.404, 5.183], [7.351, 3.416, 10.746], [3.701, 2.727, 22.15], [5.451, 3.844, 22.431], [0.204, 5.254, 21.949], [5.444, 5.215, 23.9], [3.841, 1.537, 18.529], [5.746, 9.48, 15.705], [7.178, 2.431, 19.976], [7.204, 1.261, 23.54], [7.202, 0.004, 21.959], [5.372, 9.009, 20.08], [1.95, 10.464, 23.912], [3.918, 3.612, 18.883], [7.199, 7.978, 22.142], [3.644, 7.966, 14.816], [5.422, 8.098, 17.242], [5.099, 10.215, 13.816], [4.116, 1.697, 16.475], [0.373, 2.594, 19.784], [0.242, 7.997, 19.741], [8.506, 5.002, 17.337], [3.69, 5.255, 21.949], [5.932, 4.036, 15.288], [8.955, 3.842, 22.434], [8.948, 5.217, 23.901], [10.414, 3.623, 17.995], [2.12, 5.895, 15.797], [8.957, 10.465, 23.911], [5.452, 10.465, 23.914], [5.449, 9.095, 22.441], [1.289, 5.184, 17.613], [3.698, 0.003, 21.957], [0.54, 6.185, 19.118], [0.204, 2.728, 22.152], [3.695, 6.506, 23.535], [1.952, 3.845, 22.438], [0.809, 2.035, 16.632], [0.203, 0.005, 21.953], [0.198, 7.979, 22.144], [5.455, 2.408, 23.96], [1.944, 7.658, 23.964], [9.029, 3.05, 20.423], [7.896, 3.474, 15.847], [5.439, 3.465, 20.2], [3.703, 1.258, 23.54], [9.934, 8.725, 18.055], [2.438, 3.34, 17.071], [7.673, 3.397, 18.341], [1.954, 2.407, 23.968], [5.449, 7.655, 23.962], [4.401, 2.869, 14.794], [0.457, 3.344, 15.119], [7.196, 6.508, 23.53], [6.431, 7.937, 14.404], [7.194, 5.254, 21.945], [9.695, 9.39, 16.28], [8.95, 9.096, 22.437], [0.204, 1.256, 23.541], [3.393, 5.478, 18.156], [2.284, 1.326, 15.431], [3.803, 6.957, 16.725], [7.206, 2.729, 22.147], [8.945, 7.658, 23.961], [9.128, 7.98, 14.877], [2.068, 3.569, 20.022], [1.947, 9.096, 22.438], [3.697, 7.978, 22.15], [10.165, 5.734, 16.412], [0.818, 1.182, 18.529], [1.948, 5.216, 23.911], [8.953, 2.408, 23.967], [8.963, 8.667, 20.372], [0.197, 6.51, 23.534], [8.194, 6.592, 12.962], [4.539, 4.246, 10.525], [7.742, 1.552, 16.994], [1.833, 9.04, 20.289], [2.664, 9.867, 14.341], [7.675, 5.826, 15.452], [3.427, 4.68, 12.83], [7.61, 9.583, 16.644], [5.989, 1.032, 15.962], [0.984, 9.076, 15.495], [9.224, 4.205, 14.154], [4.643, 6.703, 13.296], [7.275, 8.603, 18.918], [0.72, 7.104, 14.528], [9.694, 0.884, 16.189], [7.255, 0.729, 18.987], [5.195, 3.414, 17.215], [2.646, 8.089, 17.847], [2.543, 3.965, 14.705], [7.793, 6.493, 18.336], [3.552, 9.718, 19.033]]}, "structure_after_r2SCAN": {"cell_angstrom": [10.5, 10.5, 29.0], "elements": "O Si O O O Si Si Si Si O O Si O O O O Si O O O O O O Si O Si O O O O O Si O O O O Si O O Si O O Si O Si Si O O O Si Si Si Si O Si Si O Si O O O Si Si O O O O O O O O O O Hf O O O Hf Hf Hf O O O Hf O O O O Hf Hf Hf Hf O Hf Hf O O O O O Hf Hf O O O Hf Hf Hf O O O O O O O Hf O O O O O O O Hf O O Hf Hf Hf O O Hf O O O O Hf O O O O O O Hf O O Gd O Gd O O O O O Gd Gd Th Gd O O O O Gd O Th", "tags": "100111011111110000011000110101110111101010111000010100011101000001110001222211122121211111112122112221212221222211121112211212122111221122112212111111111111111111111", "positions_angstrom": [[4.89, 5.592, 15.291], [4.524, 10.298, 5.696], [1.972, 4.996, 6.242], [3.17, 0.227, 9.389], [2.946, 2.388, 11.209], [7.114, 3.044, 12.27], [3.104, 3.962, 6.812], [0.446, 5.306, 11.272], [5.769, 0.386, 12.469], [0.923, 8.898, 10.049], [8.406, 8.366, 10.868], [0.894, 9.394, 11.614], [4.59, 0.243, 11.39], [9.786, 4.234, 10.85], [4.598, 0.019, 7.334], [3.506, 0.895, 5.032], [0.924, 6.164, 6.707], [7.426, 4.479, 6.089], [9.435, 8.549, 8.406], [0.481, 5.387, 12.91], [7.22, 10.316, 12.004], [1.912, 10.171, 6.637], [0.801, 6.593, 8.276], [9.848, 1.529, 6.04], [1.302, 8.4, 12.797], [7.719, 7.021, 11.372], [3.828, 8.836, 5.471], [8.503, 2.511, 12.867], [4.62, 3.964, 6.145], [5.937, 1.976, 12.512], [5.016, 6.444, 9.173], [0.107, 7.694, 9.285], [3.237, 8.404, 7.99], [3.952, 10.11, 16.333], [6.121, 7.314, 11.481], [1.853, 4.736, 10.708], [3.182, 0.81, 10.897], [7.57, 10.186, 7.289], [6.632, 4.32, 13.201], [2.565, 8.672, 6.516], [9.946, 10.119, 11.898], [9.697, 3.078, 6.446], [7.878, 7.056, 14.382], [3.684, 7.458, 11.362], [4.904, 7.544, 10.359], [2.15, 1.126, 5.915], [9.974, 0.565, 7.353], [9.91, 5.659, 6.323], [6.497, 2.114, 6.676], [4.758, 4.868, 9.022], [7.138, 0.727, 6.105], [8.525, 9.963, 11.131], [8.919, 4.444, 6.794], [8.658, 4.427, 8.413], [4.135, 9.626, 8.618], [8.403, 4.409, 10.0], [5.23, 8.938, 9.564], [3.183, 4.012, 11.301], [6.092, 4.233, 8.291], [2.027, 0.09, 11.811], [2.488, 2.455, 6.811], [8.942, 10.105, 8.171], [6.124, 3.7, 6.748], [1.508, 7.546, 6.033], [8.492, 1.073, 5.26], [7.835, 5.898, 10.262], [8.618, 0.178, 9.67], [10.43, 6.691, 10.583], [3.309, 4.565, 8.277], [6.03, 0.002, 5.16], [0.724, 1.404, 5.183], [7.346, 3.378, 10.67], [3.993, 2.813, 21.866], [5.743, 3.93, 22.148], [0.496, 5.34, 21.666], [5.736, 5.301, 23.617], [4.088, 1.469, 18.389], [5.776, 9.38, 15.623], [7.429, 2.261, 19.826], [7.496, 1.347, 23.257], [7.494, 0.09, 21.675], [5.646, 9.044, 19.927], [2.242, 10.55, 23.629], [4.155, 3.507, 18.784], [7.491, 8.064, 21.858], [3.65, 7.861, 14.768], [5.366, 8.135, 17.239], [5.138, 10.102, 13.732], [4.192, 1.654, 16.327], [0.649, 2.293, 19.682], [0.576, 8.007, 19.395], [8.591, 4.918, 17.204], [3.982, 5.341, 21.666], [6.005, 4.016, 15.209], [9.247, 3.928, 22.15], [9.24, 5.303, 23.618], [10.656, 3.368, 17.915], [2.238, 5.742, 15.785], [9.249, 10.551, 23.627], [5.744, 10.551, 23.63], [5.741, 9.181, 22.158], [1.429, 4.988, 17.606], [3.99, 0.089, 21.674], [0.688, 6.112, 18.996], [0.496, 2.814, 21.868], [3.987, 6.592, 23.251], [2.244, 3.931, 22.154], [0.915, 1.903, 16.533], [0.495, 0.091, 21.67], [0.49, 8.065, 21.861], [5.747, 2.494, 23.677], [2.236, 7.744, 23.681], [9.307, 2.761, 20.212], [7.948, 3.429, 15.709], [5.727, 3.403, 19.985], [3.995, 1.344, 23.257], [10.024, 8.532, 17.766], [2.608, 3.19, 16.92], [7.877, 3.296, 18.221], [2.246, 2.493, 23.684], [5.741, 7.741, 23.679], [4.519, 2.83, 14.672], [0.477, 3.196, 15.012], [7.488, 6.594, 23.246], [6.498, 7.868, 14.334], [7.486, 5.34, 21.662], [9.72, 9.327, 16.083], [9.242, 9.182, 22.154], [0.496, 1.342, 23.258], [3.555, 5.345, 18.064], [2.384, 1.334, 15.224], [3.837, 6.851, 16.693], [7.498, 2.815, 21.864], [9.237, 7.744, 23.678], [9.226, 7.879, 14.73], [2.257, 3.472, 19.789], [2.239, 9.182, 22.154], [3.989, 8.064, 21.867], [10.301, 5.556, 16.376], [1.126, 0.948, 18.335], [2.24, 5.302, 23.628], [9.245, 2.494, 23.684], [9.335, 8.744, 20.102], [0.489, 6.596, 23.251], [8.213, 6.529, 12.84], [4.561, 4.262, 10.494], [7.807, 1.483, 16.813], [2.075, 9.127, 20.063], [2.721, 9.832, 14.228], [7.782, 5.749, 15.319], [3.434, 4.673, 12.753], [7.663, 9.456, 16.47], [6.027, 0.896, 15.813], [1.035, 9.068, 15.377], [9.29, 4.102, 14.008], [4.679, 6.62, 13.243], [7.514, 8.522, 18.83], [0.872, 7.01, 14.546], [9.783, 0.808, 16.077], [7.448, 0.585, 18.796], [5.368, 3.325, 17.067], [2.59, 7.942, 17.784], [2.561, 3.813, 14.603], [7.84, 6.4, 18.143], [3.8, 9.663, 18.815]]}, "run_times": ["melt and quench of 2 cells with the learned potential PET-MAD, 64 runs (165 atoms): 2,091 to 6,829 s each on 4 vCPUs (AMD EPYC, Intel Xeon).", "r²SCAN relaxation in VASP, 128 runs (165 atoms): 1,042 to 4,880 s each on 16 vCPUs (AMD EPYC, Intel Xeon).", "HSE06 single point in VASP, 4 runs (165 atoms): 1,781 to 2,546 s each on 16 vCPUs (AMD EPYC)."]}